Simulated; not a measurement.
{"formula": "AgAlSe2", "space_group": "I-42d", "property": "the band gap in LAK, TASK, mTASK or HLE17, semilocal stand-ins for a hybrid", "method": {"name": "a meta-GGA made for gaps, starting from the crystal as relaxed in r²SCAN", "program": "VASP 6.6.1", "settings": {"functional": "TASK"}, "run_in": "TASK", "in_general": "Each meta-GGA is self-consistent on the ground state's structure and magnetic order, without spin–orbit coupling. In our tests against measured gaps, mean errors for s–p semiconductors and wide-gap insulators were: TASK +0.1 and −0.5 eV, mTASK +0.4 and +0.5, LAK −0.2 and −2.4, HLE17 −0.3 and −1.7, and r²SCAN −0.6 and −2.5. All were low for oxides with empty d shells, and TASK averaged −0.7 in oxides and fluorides. VASP gives the levels, and our own scripts find the band edges. Any check in GPAW calls Libxc through a wrapper of our own for LAK and HLE17, and makes some of its PAW files afresh."}, "values": {"band_gap_in_TASK_in_eV": 2.81, "excess_of_the_least_direct_gap_over_the_band_gap_in_TASK_in_eV": 0}, "structure": {"cell": {"a": 6, "c": 10.939}, "sites": [["Ag", "4a", 0, 0, 0], ["Al", "4b", 0, 0, 0.5], ["Se", "8d", 0.2876, 0.25, 0.125]], "relaxed_in": "r²SCAN", "starting_structure": "a measured one from the Crystallography Open Database"}, "notes_on_the_results": {"notes": ["Band gap in TASK, by VASP, on the structure that r²SCAN gave: 2.81 eV, direct, at Γ.", "Band gap in r²SCAN itself, by our DFT code in the ground state: 1.79 eV, direct, at Γ."]}, "run_times": {"this_calculation": ["VASP, TASK ground state and band-edge search (8 atoms, 75 k-points): 73 s on 16 vCPUs (AMD EPYC)."]}}